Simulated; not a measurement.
{"formula": "Y6IrBi2", "space_group": "P-62m", "property": "plasma frequency and Fermi velocity", "method": {"name": "r²SCAN+rVV10", "program": "The DFT code and BoltzTraP2 26.3.1", "known_error": "In our tests on 28 metals, its plasma frequencies missed the measured ones by 13% in the median and were mostly too high, most of all in the magnets Fe and FeSn, at 1.7 and 2.6 times the measured."}, "notes": ["BoltzTraP2 interpolated the bands from 90 irreducible k-points. The sums over the Fermi surface are at 300 K, without spin–orbit coupling. The plasma frequency is Drude's, unscreened. All electrons are taken to have one mean free path λ, which isn't calculated. Correlations that make electrons heavier are left out.", "These are the figures of the magnetic order that is given, and can change much with that order.", "The remaining notes are on the crystal's structure and ground state.", "r²SCAN+rVV10 can give a metal moments that are too large, or that the real one lacks, and can choose the wrong order."], "structure": {"cell": {"a": 8.343, "c": 4.17}, "sites": [["Y", "3f", 0.3947, 0, 0], ["Y", "3g", 0.7623, 0, 0.5], ["Ir", "1a", 0, 0, 0], ["Bi", "2d", "1/3", "2/3", 0.5]], "relaxed_in": "r²SCAN+rVV10", "starting_structure": "a calculated one from the Alexandria database"}, "values": {"plasma_frequency_eV": 1.86, "rms_fermi_velocity_1e5_m_per_s": 2.86, "resistivity_times_mean_free_path_1e-16_ohm_m2": 43.5, "lowest_plasma_frequency_eV": 1.41, "highest_plasma_frequency_eV": 2.54, "resistivity_times_mean_free_path_along_best_axis_1e-16_ohm_m2": 25.8, "resistivity_times_mean_free_path_along_worst_axis_1e-16_ohm_m2": 66.5, "spin_polarisation_of_current_percent": 51}, "ground_state": {"method": "r²SCAN+rVV10", "program": "dft", "energy_above_hull_meV_per_atom": 18, "magnetic_order": "ferromagnetic"}, "notes_on_the_results": {"notes": ["The plasma frequency is 1.41 eV in the ab plane and 2.54 along c, with a root mean square of 1.86.", "The resistivity times λ is 66.5 × 10⁻¹⁶ Ω m² in the ab plane and 25.8 along c, with a harmonic mean of 43.5.", "The mean plasma frequency is 1.62 eV for the majority spin and 0.92 eV for the minority spin, which add in squares. In these sums the two spins have 0.27 and 0.19 states per eV and atom, with root-mean-square velocities of 3.25 and 2.19 × 10⁵ m/s. With one relaxation time, the current's spin polarisation is 51%, in favour of the majority spin."]}, "run_times": {"this_property": ["r²SCAN+rVV10 single point with band energies, 3 runs (9 atoms, 432 k-points, spin-polarised): from 22 s (bands at 42 k-points) to 59 s (bands at 320 k-points) on 16 vCPUs (AMD EPYC), summing to 1.8 min.", "BoltzTraP2, band interpolation and Boltzmann transport, 2 runs (9 atoms, 13 bands): 4 s (90 irreducible k-points) and 5 s (42 irreducible k-points) on 4 vCPUs (AMD EPYC).", "Together these used 30 vCPU-minutes."]}}